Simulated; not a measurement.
{"series": "on several surfaces: first Si(OEt)₄ binds at X–H and loses OEt as EtOH; and in this step the grafted group loses OEt as EtOH to another X–H", "what_changes": "the surface", "about": "These values are gathered from the members' own records, and the series may have further members that aren't given here. A pair of members is compared in the methods that have both. The methods disagree on it if two put it in opposite orders, each by more than any stated margin, and it's otherwise too close to tell if one is within that margin. Signs are counted likewise. A percentage is null where the mean size is within the margin. Agreement between methods doesn't show that they're right.", "quantities": [{"quantity": "the barrier from the lowest earlier minimum on the surface to the saddle, in eV", "methods_and_checks": [{"for": ["amorphous SiO₂ with 4.1 OH per nm²"], "about": "Plane-wave PAW DFT on slabs in the DFT code, with no zero-point terms. A learned potential proposed the structures, r²SCAN+rVV10 converged them, and any other method is a single point on those. This sort of step missed our check against measurements. Against 4 measured apparent activation energies, of silanes with silica's OH and of water with Al–CH₃, with zero-point terms added, r²SCAN+rVV10 was off by 0.27 eV on average (31% of their mean size), and too low in 2. On the same structures the error was 0.26 eV (30%) in HSE06-D3(BJ), 0.28 eV (33%) in rev-vdW-DF2, 0.48 eV (56%) in RPBE. Of 5 differences over 0.3 eV between those cases, r²SCAN+rVV10 had the right sign in 3, and was off by 0.45 eV (55%) on average. One reference was measured in supercritical CO₂, and one is our slope through two measured rates. No barrier of a metal precursor, or on a nitride, was checked. As a rough test of energies, one molecule's ligand exchanges in r²SCAN+rVV10 released this share of a whole cycle's measured heat, which includes the film's condensation: 72% for Al₂O₃. RPBE has no dispersion term, so can put a state that dispersion binds, as it does a large adsorbed molecule, far too high. The methods' agreement is therefore also counted without it. A value “on a cluster” is a hybrid's on the slab, corrected to the named method on a cluster that is cut from it, and so isn't independent of that hybrid's."}, {"for": ["hydroxylated α-Al₂O₃(0001), with 15.3 bridging OH per nm²"], "about": "Plane-wave PAW DFT on slabs in the DFT code, with no zero-point terms. A learned potential proposed the structures, r²SCAN+rVV10 converged them, and any other method is a single point on those. This sort of step missed our check against measurements. Against 4 measured apparent activation energies, of silanes with silica's OH and of water with Al–CH₃, with zero-point terms added, r²SCAN+rVV10 was off by 0.27 eV on average (31% of their mean size), and too low in 2. On the same structures the error was 0.26 eV (30%) in HSE06-D3(BJ), 0.28 eV (33%) in rev-vdW-DF2, 0.48 eV (56%) in RPBE. Of 5 differences over 0.3 eV between those cases, r²SCAN+rVV10 had the right sign in 3, and was off by 0.45 eV (55%) on average. One reference was measured in supercritical CO₂, and one is our slope through two measured rates. No barrier of a metal precursor, or on a nitride, was checked. As a rough test of energies, one molecule's ligand exchanges in r²SCAN+rVV10 released this share of a whole cycle's measured heat, which includes the film's condensation: 72% for Al₂O₃. RPBE has no dispersion term, so can put a state that dispersion binds, as it does a large adsorbed molecule, far too high. The methods' agreement is therefore also counted without it."}], "members": [{"member": "amorphous SiO₂ with 4.1 OH per nm²", "note": "Its first exchange was kept to paired silanols, and so may be at another site than that exchange's own record has. It lies at whichever site of one amorphous patch its own search chose, so a difference from another member can be that of their sites.", "r²SCAN+rVV10": 1.2, "CCSD(T) on a cluster": 1.41, "HSE06-D3(BJ)": 1.32, "rev-vdW-DF2": 1.18, "RPBE": 1.57, "ωB97M-V": 1.38}, {"member": "hydroxylated α-Al₂O₃(0001), with 15.3 bridging OH per nm²", "r²SCAN+rVV10": 1.22, "HSE06-D3(BJ)": 1.24, "rev-vdW-DF2": 1.11, "RPBE": 1.44, "ωB97M-V": 1.31}], "agreement": {"margin": 0.03, "all methods but CCSD(T) on a cluster and RPBE": {"on_each_member's_sign": {"agree": 2, "disagree": 0}, "on_each_pair's_order": {"agree": 0, "disagree": 0, "too_close_to_tell": 1}}, "all methods": {"on_each_member's_sign": {"agree": 2, "disagree": 0}, "on_each_pair's_order": {"agree": 0, "disagree": 0, "too_close_to_tell": 1}}, "HSE06-D3(BJ) against r²SCAN+rVV10": {"on_each_member's_sign": {"agree": 2, "disagree": 0}, "on_each_pair's_order": {"agree": 0, "disagree": 0, "too_close_to_tell": 1}, "mean_difference": 0.07, "mean_absolute_difference_as_percent_of_the_mean_size": 5.8, "mean_absolute_difference_in_changes_between_members_as_percent_of_their_mean_size": null}, "rev-vdW-DF2 against r²SCAN+rVV10": {"on_each_member's_sign": {"agree": 2, "disagree": 0}, "on_each_pair's_order": {"agree": 0, "disagree": 0, "too_close_to_tell": 1}, "mean_difference": -0.065, "mean_absolute_difference_as_percent_of_the_mean_size": 5.4, "mean_absolute_difference_in_changes_between_members_as_percent_of_their_mean_size": null}, "ωB97M-V against r²SCAN+rVV10": {"on_each_member's_sign": {"agree": 2, "disagree": 0}, "on_each_pair's_order": {"agree": 0, "disagree": 0, "too_close_to_tell": 1}, "mean_difference": 0.135, "mean_absolute_difference_as_percent_of_the_mean_size": 11.2, "mean_absolute_difference_in_changes_between_members_as_percent_of_their_mean_size": null}, "RPBE against r²SCAN+rVV10": {"on_each_member's_sign": {"agree": 2, "disagree": 0}, "on_each_pair's_order": {"agree": 0, "disagree": 0, "too_close_to_tell": 1}, "mean_difference": 0.295, "mean_absolute_difference_as_percent_of_the_mean_size": 24.4, "mean_absolute_difference_in_changes_between_members_as_percent_of_their_mean_size": null}}}, {"quantity": "the largest rise on the whole way from the reactants to the products, any desorption included, in eV", "methods_and_checks": [{"for": ["amorphous SiO₂ with 4.1 OH per nm²"], "about": "Plane-wave PAW DFT on slabs in the DFT code, with no zero-point terms. A learned potential proposed the structures, r²SCAN+rVV10 converged them, and any other method is a single point on those. This sort of step missed our check against measurements. Against 4 measured apparent activation energies, of silanes with silica's OH and of water with Al–CH₃, with zero-point terms added, r²SCAN+rVV10 was off by 0.27 eV on average (31% of their mean size), and too low in 2. On the same structures the error was 0.26 eV (30%) in HSE06-D3(BJ), 0.28 eV (33%) in rev-vdW-DF2, 0.48 eV (56%) in RPBE. Of 5 differences over 0.3 eV between those cases, r²SCAN+rVV10 had the right sign in 3, and was off by 0.45 eV (55%) on average. One reference was measured in supercritical CO₂, and one is our slope through two measured rates. No barrier of a metal precursor, or on a nitride, was checked. As a rough test of energies, one molecule's ligand exchanges in r²SCAN+rVV10 released this share of a whole cycle's measured heat, which includes the film's condensation: 72% for Al₂O₃. RPBE has no dispersion term, so can put a state that dispersion binds, as it does a large adsorbed molecule, far too high. The methods' agreement is therefore also counted without it. A value “on a cluster” is a hybrid's on the slab, corrected to the named method on a cluster that is cut from it, and so isn't independent of that hybrid's."}, {"for": ["hydroxylated α-Al₂O₃(0001), with 15.3 bridging OH per nm²"], "about": "Plane-wave PAW DFT on slabs in the DFT code, with no zero-point terms. A learned potential proposed the structures, r²SCAN+rVV10 converged them, and any other method is a single point on those. This sort of step missed our check against measurements. Against 4 measured apparent activation energies, of silanes with silica's OH and of water with Al–CH₃, with zero-point terms added, r²SCAN+rVV10 was off by 0.27 eV on average (31% of their mean size), and too low in 2. On the same structures the error was 0.26 eV (30%) in HSE06-D3(BJ), 0.28 eV (33%) in rev-vdW-DF2, 0.48 eV (56%) in RPBE. Of 5 differences over 0.3 eV between those cases, r²SCAN+rVV10 had the right sign in 3, and was off by 0.45 eV (55%) on average. One reference was measured in supercritical CO₂, and one is our slope through two measured rates. No barrier of a metal precursor, or on a nitride, was checked. As a rough test of energies, one molecule's ligand exchanges in r²SCAN+rVV10 released this share of a whole cycle's measured heat, which includes the film's condensation: 72% for Al₂O₃. RPBE has no dispersion term, so can put a state that dispersion binds, as it does a large adsorbed molecule, far too high. The methods' agreement is therefore also counted without it."}], "members": [{"member": "amorphous SiO₂ with 4.1 OH per nm²", "note": "Its first exchange was kept to paired silanols, and so may be at another site than that exchange's own record has. It lies at whichever site of one amorphous patch its own search chose, so a difference from another member can be that of their sites.", "r²SCAN+rVV10": 1.2, "CCSD(T) on a cluster": 1.41, "HSE06-D3(BJ)": 1.32, "rev-vdW-DF2": 1.18, "RPBE": 1.57, "ωB97M-V": 1.38}, {"member": "hydroxylated α-Al₂O₃(0001), with 15.3 bridging OH per nm²", "r²SCAN+rVV10": 1.22, "HSE06-D3(BJ)": 1.24, "rev-vdW-DF2": 1.11, "RPBE": 1.44, "ωB97M-V": 1.31}], "agreement": {"margin": 0.03, "all methods but CCSD(T) on a cluster and RPBE": {"on_each_member's_sign": {"agree": 2, "disagree": 0}, "on_each_pair's_order": {"agree": 0, "disagree": 0, "too_close_to_tell": 1}}, "all methods": {"on_each_member's_sign": {"agree": 2, "disagree": 0}, "on_each_pair's_order": {"agree": 0, "disagree": 0, "too_close_to_tell": 1}}, "HSE06-D3(BJ) against r²SCAN+rVV10": {"on_each_member's_sign": {"agree": 2, "disagree": 0}, "on_each_pair's_order": {"agree": 0, "disagree": 0, "too_close_to_tell": 1}, "mean_difference": 0.07, "mean_absolute_difference_as_percent_of_the_mean_size": 5.8, "mean_absolute_difference_in_changes_between_members_as_percent_of_their_mean_size": null}, "rev-vdW-DF2 against r²SCAN+rVV10": {"on_each_member's_sign": {"agree": 2, "disagree": 0}, "on_each_pair's_order": {"agree": 0, "disagree": 0, "too_close_to_tell": 1}, "mean_difference": -0.065, "mean_absolute_difference_as_percent_of_the_mean_size": 5.4, "mean_absolute_difference_in_changes_between_members_as_percent_of_their_mean_size": null}, "ωB97M-V against r²SCAN+rVV10": {"on_each_member's_sign": {"agree": 2, "disagree": 0}, "on_each_pair's_order": {"agree": 0, "disagree": 0, "too_close_to_tell": 1}, "mean_difference": 0.135, "mean_absolute_difference_as_percent_of_the_mean_size": 11.2, "mean_absolute_difference_in_changes_between_members_as_percent_of_their_mean_size": null}, "RPBE against r²SCAN+rVV10": {"on_each_member's_sign": {"agree": 2, "disagree": 0}, "on_each_pair's_order": {"agree": 0, "disagree": 0, "too_close_to_tell": 1}, "mean_difference": 0.295, "mean_absolute_difference_as_percent_of_the_mean_size": 24.4, "mean_absolute_difference_in_changes_between_members_as_percent_of_their_mean_size": null}}}, {"quantity": "the reaction energy, in eV", "methods_and_checks": [{"for": ["amorphous SiO₂ with 4.1 OH per nm²"], "about": "Plane-wave PAW DFT on slabs in the DFT code, with no zero-point terms. A learned potential proposed the structures, r²SCAN+rVV10 converged them, and any other method is a single point on those. This sort of step missed our check against measurements. Against 4 measured apparent activation energies, of silanes with silica's OH and of water with Al–CH₃, with zero-point terms added, r²SCAN+rVV10 was off by 0.27 eV on average (31% of their mean size), and too low in 2. On the same structures the error was 0.26 eV (30%) in HSE06-D3(BJ), 0.28 eV (33%) in rev-vdW-DF2, 0.48 eV (56%) in RPBE. Of 5 differences over 0.3 eV between those cases, r²SCAN+rVV10 had the right sign in 3, and was off by 0.45 eV (55%) on average. One reference was measured in supercritical CO₂, and one is our slope through two measured rates. No barrier of a metal precursor, or on a nitride, was checked. As a rough test of energies, one molecule's ligand exchanges in r²SCAN+rVV10 released this share of a whole cycle's measured heat, which includes the film's condensation: 72% for Al₂O₃. RPBE has no dispersion term, so can put a state that dispersion binds, as it does a large adsorbed molecule, far too high. The methods' agreement is therefore also counted without it. A value “on a cluster” is a hybrid's on the slab, corrected to the named method on a cluster that is cut from it, and so isn't independent of that hybrid's."}, {"for": ["hydroxylated α-Al₂O₃(0001), with 15.3 bridging OH per nm²"], "about": "Plane-wave PAW DFT on slabs in the DFT code, with no zero-point terms. A learned potential proposed the structures, r²SCAN+rVV10 converged them, and any other method is a single point on those. This sort of step missed our check against measurements. Against 4 measured apparent activation energies, of silanes with silica's OH and of water with Al–CH₃, with zero-point terms added, r²SCAN+rVV10 was off by 0.27 eV on average (31% of their mean size), and too low in 2. On the same structures the error was 0.26 eV (30%) in HSE06-D3(BJ), 0.28 eV (33%) in rev-vdW-DF2, 0.48 eV (56%) in RPBE. Of 5 differences over 0.3 eV between those cases, r²SCAN+rVV10 had the right sign in 3, and was off by 0.45 eV (55%) on average. One reference was measured in supercritical CO₂, and one is our slope through two measured rates. No barrier of a metal precursor, or on a nitride, was checked. As a rough test of energies, one molecule's ligand exchanges in r²SCAN+rVV10 released this share of a whole cycle's measured heat, which includes the film's condensation: 72% for Al₂O₃. RPBE has no dispersion term, so can put a state that dispersion binds, as it does a large adsorbed molecule, far too high. The methods' agreement is therefore also counted without it."}], "members": [{"member": "amorphous SiO₂ with 4.1 OH per nm²", "note": "Its first exchange was kept to paired silanols, and so may be at another site than that exchange's own record has. It lies at whichever site of one amorphous patch its own search chose, so a difference from another member can be that of their sites.", "r²SCAN+rVV10": 0.77, "HSE06-D3(BJ)": 0.79, "rev-vdW-DF2": 0.74, "RPBE": 0.18, "ωB97M-V": 0.73}, {"member": "hydroxylated α-Al₂O₃(0001), with 15.3 bridging OH per nm²", "r²SCAN+rVV10": 1.04, "HSE06-D3(BJ)": 0.93, "rev-vdW-DF2": 0.93, "RPBE": 0.17, "ωB97M-V": 1.04}], "agreement": {"margin": 0.03, "all methods but RPBE": {"on_each_member's_sign": {"agree": 2, "disagree": 0}, "on_each_pair's_order": {"agree": 1, "disagree": 0}}, "all methods": {"on_each_member's_sign": {"agree": 2, "disagree": 0}, "on_each_pair's_order": {"agree": 0, "disagree": 0, "too_close_to_tell": 1}}, "HSE06-D3(BJ) against r²SCAN+rVV10": {"on_each_member's_sign": {"agree": 2, "disagree": 0}, "on_each_pair's_order": {"agree": 1, "disagree": 0}, "mean_difference": -0.045, "mean_absolute_difference_as_percent_of_the_mean_size": 7.2, "mean_absolute_difference_in_changes_between_members_as_percent_of_their_mean_size": 48.1}, "rev-vdW-DF2 against r²SCAN+rVV10": {"on_each_member's_sign": {"agree": 2, "disagree": 0}, "on_each_pair's_order": {"agree": 1, "disagree": 0}, "mean_difference": -0.07, "mean_absolute_difference_as_percent_of_the_mean_size": 7.7, "mean_absolute_difference_in_changes_between_members_as_percent_of_their_mean_size": 29.6}, "ωB97M-V against r²SCAN+rVV10": {"on_each_member's_sign": {"agree": 2, "disagree": 0}, "on_each_pair's_order": {"agree": 1, "disagree": 0}, "mean_difference": -0.02, "mean_absolute_difference_as_percent_of_the_mean_size": 2.2, "mean_absolute_difference_in_changes_between_members_as_percent_of_their_mean_size": 14.8}, "RPBE against r²SCAN+rVV10": {"on_each_member's_sign": {"agree": 2, "disagree": 0}, "on_each_pair's_order": {"agree": 0, "disagree": 0, "too_close_to_tell": 1}, "mean_difference": -0.73, "mean_absolute_difference_as_percent_of_the_mean_size": 80.7, "mean_absolute_difference_in_changes_between_members_as_percent_of_their_mean_size": 103.7}}}]}